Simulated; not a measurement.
{"formula": "KTl2AlF6", "space_group": "Fm-3m", "property": "refractive index and optical absorption", "method": {"name": "r²SCAN by independent particles, moved to HSE06's gap, without excitons, local fields, phonons or spin–orbit coupling", "program": "dft", "known_error": "In our tests on 54 crystals with direct gaps over 1.2 eV, it missed the refractive index measured below the gap by 3% on average, while Abbe numbers were about a quarter too high, and absorption near the edge was often only half the measured."}, "notes": ["The onsets share the error of HSE06's gap. In our tests on ten halides of Tl or Pb, HSE06 without spin–orbit coupling missed the measured gap by 0.3 eV on average, either way.", "In our tests on five halides of Tl or Pb, HSE06's gap with the coupling was 0.4 to 1.0 eV narrower than the measured one.", "The remaining notes are on the crystal's structure and ground state.", "Without spin–orbit coupling, the gap in r²SCAN of a halide of Tl or Pb is typically about 10% too narrow.", "With spin–orbit coupling a gap in r²SCAN is usually too narrow, so it needn't be nearer the real one than the gap without."], "caution": "Some of these results are doubtful; see the notes after them.", "values": {"refractive_index_at_long_wavelengths": 1.67, "electronic_permittivity": 2.8, "refractive_index_at_589_nm": 1.7, "abbe_number": 39, "onset_of_direct_absorption_at_1_per_μm_eV": 5.86, "onset_above_band_gap_eV": 0.0, "onset_of_direct_absorption_at_10_per_μm_eV": 6.03, "direct_absorption_at_589_nm_per_μm": 0, "efficiency_of_an_ideal_solar_cell_0.5_μm_thick_by_direct_absorption_percent": 0.0}, "structure": {"cell": {"a": 8.656}, "sites": [["K", "4a", 0, 0, 0], ["Tl", "8c", 0.25, 0.25, 0.25], ["Al", "4b", 0.5, 0.5, 0.5], ["F", "24e", 0.2905, 0, 0]], "relaxed_in": "r²SCAN", "starting_structure": "a calculated one from the Open Quantum Materials Database"}, "ground_state": {"method": "r²SCAN", "program": "dft", "energy_above_hull_meV_per_atom": 0, "magnetic_order": "none"}, "notes_on_the_results": {"notes": ["Every transition is moved up by 0.83 eV, which makes the least direct gap 5.86 eV, as in HSE06. That is also its band gap.", "The transition across r²SCAN's least direct gap, at X, is allowed: its Kane energy 2|p|²/m is 3.69 eV, as a mean over polarisations.", "Up to 13 eV, the mean ε₂, smoothed by 0.1 eV, has peaks of 4.3 at 8.1 eV and 4.7 at 8.9 eV.", "Spin–orbit coupling, which is left out, narrows the least direct gap by 0.24 eV, and may move the onsets by as much."]}, "run_times": {"this_property": ["HSE06 single point with band energies, 2 runs (10 atoms, 3×3×3 k-mesh): 5 s (bands at 1 k-point) and 7 s (bands at 3 k-points) on 16 vCPUs (AMD EPYC).", "r²SCAN single point with independent-particle optics (10 atoms, 5×5×5 k-mesh, 74 bands, k·p interpolation between the k-points): 15 s on 4 vCPUs (AMD EPYC).", "r²SCAN single point with independent-particle optics (10 atoms, 5×5×5 k-mesh, 1 k-point for the optics, 21 empty bands): 4 s on 4 vCPUs (AMD EPYC).", "Together these used 4.5 vCPU-minutes."]}}